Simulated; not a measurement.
{"formula": "CuMo2SbO8", "space_group": "C2/c", "property": "Seebeck coefficient against doping and temperature", "of": {"carriers": "holes"}, "method": {"name": "Boltzmann equation at a constant relaxation time, on r²SCAN's bands with spin–orbit coupling", "program": "The DFT code and BoltzTraP2 26.3.1", "known_error": "In our tests on 18 doped crystals with gaps under 1 eV in r²SCAN, it missed 76 measured coefficients by 24 μV/K in the median, and nine in ten by under 100. Our checks add no k-points between the lines that a note describes, so a value can occasionally be off by several times what they show, above all where many bands cross near an edge, as in a supercell."}, "notes": ["Each mass is that of one parabolic band with as many holes and the same conductivity or Seebeck coefficient. Those are of the holes alone, and count the undoped crystal's own among them.", "The values without an axis are for grains of all orientations side by side. In so low a symmetry the axes are the conductivity's principal ones, which are found anew at each doping and temperature.", "While one sign of carrier conducts, the coefficient depends on how the relaxation time changes with energy, and not on its length. The second set of values has scattering in proportion to the density of states, which in doped crystals missed measurements by more, nearly always falling short, and sometimes had the wrong sign.", "Doping only moves the Fermi level in the static crystal's bands, which is crude at 10²¹ per cm³. Phonon drag and polarons are left out, and whether the crystal can be so doped or so heated isn't calculated.", "The remaining notes are on the crystal's structure and ground state.", "r²SCAN binds monovalent Cu in oxides too weakly against divalent Cu and the metal, by about 0.1 eV for each Cu atom in our test against measurement. So it makes Cu₂O unstable against CuO and Cu, though the real one is stable.", "r²SCAN puts Cu's and Ag's filled d levels too high, so such a compound's gap is typically 0.8 to 1.5 eV too narrow, and can close."], "caution": "Some of these results are doubtful; see the notes after them.", "values": {"net_doping_per_cm3": [1e+18, 1e+19, 1e+20, 1e+21], "seebeck_coefficient_microvolt_per_K": {"300 K": [757, 558, 361, 165], "600 K": [-331, 496, 400, 200], "900 K": [-376, -334, 172, 215]}, "seebeck_coefficient_with_scattering_by_density_of_states_microvolt_per_K": {"300 K": [705, 507, 310, 126], "600 K": [-561, 299, 379, 185], "900 K": [-427, -419, -58, 199]}, "seebeck_coefficient_by_axis_microvolt_per_K": {"best conducting": {"300 K": [763, 565, 367, 171], "600 K": [-475, 436, 403, 203], "900 K": [-424, -400, 69, 214]}, "second": {"300 K": [758, 560, 362, 172], "600 K": [-217, 532, 410, 211], "900 K": [-321, -264, 241, 224]}, "third": {"300 K": [746, 547, 348, 144], "600 K": [316, 559, 379, 175], "900 K": [-145, -50, 320, 196]}}, "conductivity_over_relaxation_time_1e18_per_ohm_m_s": {"300 K": [0.0027, 0.027, 0.26, 2.2], "600 K": [0.0085, 0.015, 0.14, 1.3], "900 K": [0.15, 0.13, 0.12, 0.84]}, "conductivity_over_relaxation_time_by_axis_1e18_per_ohm_m_s": {"best conducting": {"300 K": [0.0032, 0.032, 0.31, 2.7], "600 K": [0.016, 0.02, 0.17, 1.6], "900 K": [0.29, 0.25, 0.18, 1.1]}, "second": {"300 K": [0.0029, 0.029, 0.28, 2.4], "600 K": [0.0077, 0.017, 0.16, 1.4], "900 K": [0.13, 0.12, 0.14, 1.0]}, "third": {"300 K": [0.002, 0.02, 0.19, 1.6], "600 K": [0.0021, 0.0091, 0.088, 0.77], "900 K": [0.03, 0.029, 0.059, 0.47]}}, "undoped_seebeck_coefficient_microvolt_per_K": {"600 K": -509, "900 K": -380}, "undoped_seebeck_coefficient_with_scattering_by_density_of_states_microvolt_per_K": {"600 K": -612, "900 K": -427}, "undoped_seebeck_coefficient_by_axis_microvolt_per_K": {"best conducting": {"600 K": -592, "900 K": -426}, "second": {"600 K": -434, "900 K": -326}, "third": {"600 K": 51, "900 K": -155}}, "undoped_conductivity_over_relaxation_time_1e18_per_ohm_m_s": {"600 K": 0.011, "900 K": 0.15}, "undoped_conductivity_over_relaxation_time_by_axis_1e18_per_ohm_m_s": {"best conducting": {"600 K": 0.021, "900 K": 0.3}, "second": {"600 K": 0.0094, "900 K": 0.13}, "third": {"600 K": 0.0019, "900 K": 0.03}}, "undoped_carriers_of_each_sign_per_cm3": {"600 K": 1.1e+18, "900 K": 2.2e+19}, "fermi_level_below_the_valence_band_top_eV": {"300 K": [-0.18, -0.12, -0.06, 0.01], "600 K": [-0.38, -0.29, -0.17, -0.05], "900 K": [-0.41, -0.39, -0.29, -0.11]}, "conductivity_mass_in_electron_masses": {"300 K": [11, 11, 11, 13], "600 K": [20, 20, 20, 22], "900 K": [31, 31, 31, 34]}, "seebeck_mass_in_electron_masses": {"300 K": [7.7, 7.7, 7.6, 7.0], "600 K": [5.3, 5.3, 5.3, 4.8], "900 K": [4.1, 4.1, 4.1, 3.7]}, "highest_power_factor_over_relaxation_time_1e10_W_per_m_K2_s": {"300 K": 6.3, "600 K": 5.0, "900 K": 3.9}, "doping_at_that_power_factor_per_cm3": {"300 K": 7e+20, "600 K": 1e+21, "900 K": 1e+21}, "seebeck_coefficient_at_that_power_factor_microvolt_per_K": {"300 K": 191, "600 K": 200, "900 K": 215}, "gap_of_these_bands_eV": 0.74}, "structure": {"cell": {"a": 21.811, "b": 4.907, "c": 5.561, "beta": 100.56}, "sites": [["Cu", "4c", 0.25, 0.25, 0], ["Mo", "8f", 0.1379, 0.2425, 0.2758], ["Sb", "4e", 0, 0.6915, 0.25], ["O", "8f", 0.0525, 0.4108, 0.1179], ["O", "8f", 0.1049, 0.0365, 0.4834], ["O", "8f", 0.1613, 0.4583, 0.9512], ["O", "8f", 0.2112, 0.0823, 0.2802]], "relaxed_in": "r²SCAN", "starting_structure": "a measured one from the Crystallography Open Database"}, "ground_state": {"method": "r²SCAN", "program": "dft", "energy_above_hull_meV_per_atom": 4, "magnetic_order": "none"}, "notes_on_the_results": {"notes": ["The undoped crystal's own electrons and holes change the coefficient by 10 μV/K or more up to 10¹⁹ per cm³ at 600 K and up to 10²⁰ at 900 K, and the second set's often at heavier doping and lower temperature too. Those values, of which some even have their sign reversed, hang on the gap, and on giving electrons and holes the same relaxation time. r²SCAN usually makes a gap too narrow. HSE06 gives these bands a gap of 1.51 eV.", "The holes are so heavy that they may hop rather than move in bands, which the calculation assumes.", "The bands have a gap of 0.74 eV, against a gap of 0.76 eV without spin–orbit coupling.", "Within 0.3 eV of their top, the valence bands have maxima at the zone-boundary point k = (0.5, 0.5, 0) (one valley), at the zone-boundary point k = (0.5, 0.5, 0) (one valley, 0.06 eV lower), at the zone-boundary point k = (0, 0, 0.5) (one valley, 0.07 eV lower), at the zone-boundary point k = (1, 0, 0) (one valley, 0.25 eV lower) and further off at other points. Here k is in the reciprocal axes of the conventional cell. Valleys with a barrier of under 15 meV between them count as one. Where two bands cross, the interpolation can make the crossing look like a valley.", "The sums count the calculated bands' states within 1.2 eV of the band edges, with BoltzTraP2's limit on the Fermi function's argument (fd._FD_XMAX) set to 60. For the second set, our script finds the mean squared velocity at each energy in bins of 0.005 meV, on up to eight randomly shifted k-meshes.", "BoltzTraP2 interpolated the bands from 595 k-points that symmetry leaves distinct, and misses further points near the edges by about 1 meV. The crystal's lattice planes lie up to 10.7 Å apart, so each k-point near a band edge was put on a line of 16 across the zone, at right angles to those planes. As a check, the sums were repeated with lines of half as many, and with a Fourier series that is smoother from one line to the next, each time with other random shifts. That changes the given tables of Seebeck coefficients and conductivities by 5% or less, with a coefficient's size taken as at least 86 μV/K and at most 500.", "The undoped values hang on the gap, and the coefficient above all on the assumption that electrons and holes have the same relaxation time. At 300 K so few carriers cross the gap that they aren't given.", "The highest power factor is sought among the dopings of 10¹⁷ to 10²¹ per cm³ that give the coefficient the carriers' own sign, and leave the Fermi level within 0.5 eV of the gap. At 600 and 900 K it is still rising at one of those limits."]}, "run_times": {"this_property": ["r²SCAN+SOC single point with band energies, 2 runs (24 atoms, 64 k-points): 37 s (bands at 43 k-points) and 67 s (bands at 107 k-points) on 16 vCPUs (Intel Xeon).", "r²SCAN+SOC single point with band energies, 3 runs (24 atoms, 64 k-points): from 4.0 min to 4.8 min (both of those: bands at 162 k-points) on 16 vCPUs (Intel Xeon), summing to 13 min.", "BoltzTraP2, band interpolation and Boltzmann transport, 3 runs (24 atoms, 19 bands): from 18 s (303 irreducible k-points) to 29 s (595 irreducible k-points) on 4 vCPUs (AMD EPYC), summing to 70 s.", "BoltzTraP2, band interpolation and search for valleys (24 atoms, 19 bands, 114 irreducible k-points): 2 s on 4 vCPUs (AMD EPYC).", "Together these used 4.0 vCPU-hours."]}}